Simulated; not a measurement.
{"subject": "Segregation of Si to the coincidence interface of Cu(111) with Al-terminated wurtzite AlN(0001)", "series": ["Guests at the coincidence interface of Cu(111) with Al-terminated wurtzite AlN(0001), in which the guest changes", "Si at the interfaces of Cu (fcc), in which the other material or the faces that meet changes"], "method": "Plane-wave PAW r²SCAN, at a cutoff of 510 eV, with no spin–orbit coupling, zero-point energy or entropy. The periodic cell has 163 sites and one guest for every 0.72 nm² of the interface, 9.1 Å from its images. Its size is fixed, and its second interface, whose atoms are held, is 14.5 Å away across the Cu. The learned potential PET-MAD proposed forms at the interface from 68 starts. r²SCAN relaxed 8 of those forms, mostly the likeliest to be lowest. The perfect crystal, in a cell of 108 sites, was searched likewise. The starts had the guest both on sites and in holes, and an atom that it replaces goes to the perfect crystal. A guest beside a vacancy wasn't tried, and a large one may lie lower there. Nor was it tried on the sites of the AlN or inside that, where it may lie lower. Relaxations ran to 0.015 eV/Å, looser than the program's default, on 6 k-points with a Gaussian smearing of 0.25 eV. Each energy is a single point on 34 k-points, at a smearing of 0.15 eV, with a search for lower electronic states, extrapolated to no smearing. In those the program solves a few k-points and interpolates to the rest, which isn't its default, and the search's trials take a coarser mesh. The other cells' meshes are about as dense. The other methods are such single points on r²SCAN's lowest structures, scaled to their own volume of Cu: PBEsol (480 eV, lengths × 0.9964) and RPBE (480 eV, lengths × 1.0269). Neighbours are an element's atoms up to 1.25 times as far as its nearest. A segregation energy is a form's energy less that of the guest's lowest form in the perfect crystal, so a negative one means that the interface binds it. Whether the guest would dissolve or precipitate isn't tested.", "known_errors": "In our tests on 6 cases at interfaces, twice the area moved the lowest segregation energy by 0.04 eV on average (8% of the mean size, and at most 0.11 eV), and the change in the work of separation by 0.07 eV on average (8% of the mean size, and at most 0.18 eV). Harder searches on other potentials found a form over 0.05 eV lower, in the bulk or at the interface, in none of 20 random cases, and on the faces in 4 of 20. None of those tests had a compound wire or SiO2. ", "lab_check": "Too few measurements could be compared to pass or fail our segregation energies at interfaces. Against the only one, a loosely measured enthalpy at Al's interface with Al₂O₃, r²SCAN bound the guest too weakly, by 57% of the measured size.", "clean_interface": {"method": "r²SCAN", "surface_cells_of_wire_and_partner": [13, 9], "angle_between_their_shortest_lattice_vectors_deg": 13.9, "wire_strain_percent": 0, "partner_principal_strains_percent": [-2.2, -2.2], "wire_thickness_A": 14.5, "partner_thickness_A": 10.4, "wire_atoms_in_a_full_layer": 13, "wire_atoms_added_at_the_interface": 0, "wires_outer_layers": [{"atoms": 13, "spacing_from_the_partners_first_layer_A": 2.35}], "pairs_across_the_interface": {"Cu-Al": {"shortest_A": 2.49, "within_3.04_A": {"pairs_per_nm2": 26.4, "mean_A": 2.69}}, "Cu-N": {"shortest_A": 2.97}}, "work_of_separation_J_m2": 3.15, "work_of_parting_one_layer_within_the_wire_J_m2": 2.78, "found_by": "learned potentials' searches over translations and the number of the wire's atoms, with the lowest forms relaxed in r²SCAN. The orientation and termination were chosen, and the interface was kept sharp."}, "in_the_perfect_crystal": [{"form": "in place of Cu", "r²SCAN": {"site_without_the_guest": {"neighbours": "12 Cu at a mean 2.53 Å", "Voronoi_volume_A3": 11.4}, "guest_to_neighbours_A": {"Cu": [2.52, 2.52, 2.52, 2.52, 2.52, 2.52, 2.52, 2.52, 2.52, 2.52, 2.52, 2.52]}, "guest_Voronoi_volume_A3": 11.3, "largest_move_of_the_host_A": 0.02, "guest_Bader_charge_e": 0.1, "guest_Hirshfeld_moment_muB": 0.0}, "PBEsol": {"guest_Hirshfeld_moment_muB": 0.0}, "RPBE": {"guest_Hirshfeld_moment_muB": 0.0}}], "at_the_interface": [{"form": "in place of Cu, 1.3 Å from the plane", "such_places_per_nm2": 1.39, "r²SCAN": {"site_without_the_guest": {"neighbours": "9 Cu at a mean 2.51 Å and 1 Al at a mean 2.49 Å", "Voronoi_volume_A3": 12.3}, "guest_to_neighbours_A": {"Cu": [2.44, 2.44, 2.44, 2.51, 2.51, 2.51, 2.53, 2.53, 2.53], "Al": [2.58]}, "guest_Voronoi_volume_A3": 12.3, "largest_move_of_the_host_A": 0.05, "guest_Bader_charge_e": -0.39, "guest_Hirshfeld_moment_muB": 0.0, "segregation_energy_eV": -0.29}, "PBEsol": {"guest_Hirshfeld_moment_muB": 0.0}, "RPBE": {"guest_Hirshfeld_moment_muB": 0.0}}, {"form": "in place of Cu, 1.2 Å from the plane", "such_places_per_nm2": 4.17, "r²SCAN": {"site_without_the_guest": {"neighbours": "9 Cu at a mean 2.53 Å, 1 Al at a mean 2.55 Å and 4 N at a mean 3.72 Å", "Voronoi_volume_A3": 12.7}, "guest_to_neighbours_A": {"Cu": [2.44, 2.44, 2.48, 2.49, 2.51, 2.53, 2.54, 2.54, 2.54], "Al": [2.63]}, "guest_Voronoi_volume_A3": 12.6, "largest_move_of_the_host_A": 0.16, "guest_Bader_charge_e": -0.37, "guest_Hirshfeld_moment_muB": 0.0, "segregation_energy_eV": -0.17}}, {"form": "in place of Cu, 1.2 Å from the plane", "such_places_per_nm2": 4.17, "r²SCAN": {"site_without_the_guest": {"neighbours": "9 Cu at a mean 2.53 Å, 1 Al at a mean 2.54 Å and 3 N at a mean 3.60 Å", "Voronoi_volume_A3": 12.6}, "guest_to_neighbours_A": {"Cu": [2.42, 2.46, 2.46, 2.5, 2.51, 2.52, 2.52, 2.53, 2.54], "Al": [2.63]}, "guest_Voronoi_volume_A3": 12.5, "largest_move_of_the_host_A": 0.18, "guest_Bader_charge_e": -0.36, "guest_Hirshfeld_moment_muB": 0.0, "segregation_energy_eV": -0.15}}, {"form": "in place of Cu, 1.1 Å from the plane (the roomiest site)", "such_places_per_nm2": 4.17, "r²SCAN": {"site_without_the_guest": {"neighbours": "9 Cu at a mean 2.55 Å, 3 Al at a mean 2.93 Å and 3 N at a mean 3.48 Å", "Voronoi_volume_A3": 12.8}, "guest_to_neighbours_A": {"Cu": [2.47, 2.47, 2.48, 2.51, 2.51, 2.51, 2.52, 2.53, 2.54], "Al": [2.85, 3.02, 3.34], "N": [3.37, 3.64, 3.78]}, "guest_Voronoi_volume_A3": 12.8, "largest_move_of_the_host_A": 0.07, "guest_Bader_charge_e": -0.28, "guest_Hirshfeld_moment_muB": 0.0, "segregation_energy_eV": -0.06}}, {"form": "in place of Cu, 1.1 Å from the plane", "such_places_per_nm2": 4.17, "r²SCAN": {"site_without_the_guest": {"neighbours": "9 Cu at a mean 2.55 Å, 3 Al at a mean 2.90 Å and 1 N at a mean 2.97 Å", "Voronoi_volume_A3": 12.8}, "guest_to_neighbours_A": {"Cu": [2.45, 2.48, 2.49, 2.51, 2.51, 2.51, 2.52, 2.53, 2.54], "Al": [2.85, 3.01, 3.44], "N": [3.18, 3.93]}, "guest_Voronoi_volume_A3": 12.7, "largest_move_of_the_host_A": 0.16, "guest_Bader_charge_e": -0.25, "guest_Hirshfeld_moment_muB": 0.0, "segregation_energy_eV": 0.02}}, {"form": "in place of Cu, 3.3 Å from the plane (the tightest site)", "such_places_per_nm2": 4.17, "r²SCAN": {"site_without_the_guest": {"neighbours": "12 Cu at a mean 2.52 Å", "Voronoi_volume_A3": 11.4}, "guest_to_neighbours_A": {"Cu": [2.48, 2.48, 2.5, 2.51, 2.51, 2.52, 2.52, 2.53, 2.53, 2.54, 2.54, 2.55]}, "guest_Voronoi_volume_A3": 11.3, "largest_move_of_the_host_A": 0.05, "guest_Bader_charge_e": 0.07, "guest_Hirshfeld_moment_muB": 0.0, "segregation_energy_eV": 0.05}}], "lowest_form": {"segregation_energy_eV": {"r²SCAN": -0.29, "PBEsol": -0.19, "RPBE": -0.24}, "agreement": "The methods agree on the sign. In r²SCAN, PBEsol and RPBE the interface binds the guest. They span 0.10 eV, or 34% of the largest."}, "cohesion": {"method": "The cell is parted between its two materials by 13 Å of vacuum, with a dipole correction, and relaxed. The change in the work of separation is the guest's energy on the faces less that in its lowest form at the interface (Rice and Wang's measure), so a positive one strengthens it and a negative one embrittles it. This is ideal brittle parting, with no plasticity, and it matters only as far as the guest gathers there. r²SCAN relaxed 6 of the potential's forms on the faces. The two materials stay joined at the cell's second interface.", "lab_check": "This sort missed its lab check, of the sign of a guest's effect on adhesion. With the guest in the lowest form that counted on either face, r²SCAN (in some cases r²SCAN+rVV10) had the right sign in 12 of 13 cases where it lowers a measured adhesion, and in 6 of 11 where it raises one (3 of 11 before we found values on oxides' faces unsound, and stopped counting them). With the guest kept on the wire's face those were 9 of 13 and 9 of 11. Most of the measurements are loose, and a bare face can be far more reactive than a real one.", "doubts": ["Some of these results are doubtful; see the notes after them."], "with_the_guest_on_the_face_of_the_wire": {"form": "in place of Cu, in the outermost plane of the face of Cu", "r²SCAN": {"site_without_the_guest": {"neighbours": "9 Cu at a mean 2.52 Å"}, "guest_to_neighbours_A": {"Cu": [2.5, 2.5, 2.5, 2.5, 2.5, 2.5, 2.53, 2.53, 2.53]}, "largest_move_of_the_host_A": 0.06, "guest_Bader_charge_e": 0.0, "guest_Hirshfeld_moment_muB": 0.0, "change_in_work_function_eV": -0.01, "segregation_energy_eV": -0.43}, "PBEsol": {"guest_Hirshfeld_moment_muB": 0.0}, "RPBE": {"guest_Hirshfeld_moment_muB": 0.0}, "change_in_work_of_separation_eV_per_guest": {"r²SCAN": -0.14, "PBEsol": -0.18, "RPBE": -0.04}, "at_this_coverage": {"r²SCAN": {"J_m2": -0.03, "percent_of_the_clean_work": -1.0}}, "agreement": "In r²SCAN and PBEsol it lowers the work of separation of the interface. In RPBE the value is within 0.05 eV of zero. They span 0.14 eV, or 78% of the largest."}, "with_the_guest_on_the_face_of_the_other_material": {"form": "added, 1.8 Å beyond the outermost plane of the face of AlN", "r²SCAN": {"guest_to_neighbours_A": {"Al": [2.47, 2.5, 2.5], "N": [2.8]}, "largest_move_of_the_host_A": 0.43, "guest_Bader_charge_e": -1.77, "guest_Hirshfeld_moment_muB": 0.68, "change_in_work_function_eV": -0.22, "segregation_energy_eV": -0.05}, "PBEsol": {"guest_Hirshfeld_moment_muB": 0.67}, "RPBE": {"guest_Hirshfeld_moment_muB": 0.64}, "change_in_work_of_separation_eV_per_guest": {"r²SCAN": 0.23, "PBEsol": 0.23, "RPBE": -0.02}, "at_this_coverage": {"r²SCAN": {"J_m2": 0.05, "percent_of_the_clean_work": 1.6}}, "agreement": "In r²SCAN and PBEsol it raises the work of this parting, which isn't the easiest. In RPBE the value is within 0.05 eV of zero. They span 0.25 eV, or 109% of the largest."}, "notes_on_the_results": {"doubts": ["In r²SCAN, PBEsol and RPBE, on the faces, the cell without the guest is magnetic, and the guest can change its moments.", "The clean Cu parts more easily within itself, so this isn't where the joint would break, and its own atoms may also gain by staying on the other face."]}}, "structure": {"about": "The lowest form at the interface, relaxed in r²SCAN, in Å, from the guest outwards. The interface is normal to z.", "cell": [[8.849, 2.19, 0.0], [-6.321, 6.569, 0.0], [0.0, 0.0, 24.834]], "atoms": "Si 0.00 0.00 0.00; Cu 1.27 0.72 -1.95; Cu -0.01 -1.46 -1.95; Cu -1.26 0.74 -1.95; Cu 1.23 -2.19 0.13; Cu -2.51 0.02 0.12; Cu 1.28 2.16 0.13; Cu -1.25 2.20 0.13; Cu 2.53 -0.02 0.14; Cu -1.28 -2.18 0.13; Al 0.01 0.02 2.58; Cu 2.54 -1.48 -1.92; Cu 0.01 2.94 -1.92; Cu -2.55 -1.46 -1.93; N -1.26 -1.21 3.17; N 1.70 -0.46 3.17; N -0.43 1.73 3.17; Al 2.13 -2.17 2.52; Al -2.95 -0.73 2.52; Al -0.83 -2.93 2.52; Al 0.84 2.95 2.52; Al -2.13 2.22 2.52; Al 2.97 0.76 2.52; Cu 1.27 -0.73 -4.00; Cu -1.27 -0.73 -4.00; Cu 0.00 1.47 -4.00; Cu 3.80 0.74 -1.91; Cu -1.26 -3.66 -1.91; Cu -2.54 2.92 -1.91; Cu 1.25 -3.66 -1.93; Cu 2.54 2.92 -1.93; Cu -3.80 0.75 -1.93; Cu 3.78 -2.20 0.26; Cu -3.80 2.21 0.20; N 0.86 -3.39 3.17; N -3.37 0.98 3.17; N 2.53 2.46 3.17; Cu -0.01 -2.92 -3.98; Cu 2.53 1.46 -3.98; Cu -2.53 1.47 -3.98; Cu -5.04 0.00 0.21; Cu 5.05 0.02 0.26; Al -1.26 -1.21 5.08; Al 1.70 -0.47 5.08; Al -0.42 1.73 5.08; Cu 3.80 -0.73 -3.96; Cu -2.53 -2.92 -3.96; Cu -1.27 3.66 -3.96; Cu 2.52 -2.92 -3.98; Cu -3.79 -0.72 -3.98; Cu 1.27 3.65 -3.98; Cu 5.06 -1.46 -1.85; N 3.80 -2.65 3.18; N 4.64 0.26 3.18; N 0.01 0.02 5.67; Al -5.05 1.48 2.50; Al 5.06 -1.44 2.53; Cu 0.00 0.01 -6.07; Al 0.85 -3.39 5.07; Al -3.37 0.99 5.07; Al 2.53 2.45 5.07; N -0.84 -2.91 5.69; N -2.94 -0.71 5.69; N 2.11 -2.17 5.69; N -2.11 2.21 5.69; N 2.96 0.75 5.69; N 0.85 2.94 5.69; Cu -1.27 -2.18 -6.05; Cu 1.26 -2.18 -6.05; Cu 2.53 0.01 -6.05; Cu -2.53 0.02 -6.05; Cu -1.26 2.20 -6.05; Cu 1.27 2.20 -6.05; Cu -5.06 1.46 -3.99; Cu -6.33 2.18 0.21; Cu 6.33 -2.19 0.26; Al 3.80 -2.66 5.08; Al 4.64 0.26 5.08; Cu 3.79 -2.18 -6.03; Cu -3.79 2.20 -6.04; Al 0.01 0.02 7.58; N 6.74 -1.93 3.18; N -5.05 1.48 5.69; N 5.06 -1.44 5.70; Cu 5.06 0.01 -6.03; Cu -5.05 0.01 -6.04; Al -0.84 -2.90 7.59; Al -2.95 -0.71 7.59; Al 2.11 -2.17 7.59; Al -2.10 2.21 7.59; Al 2.96 0.75 7.59; Al 0.85 2.94 7.59; Cu 0.00 -1.45 -8.13; Cu 1.26 0.74 -8.13; Cu -1.26 0.74 -8.13; N -1.26 -1.20 8.18; N 1.69 -0.47 8.18; N -0.42 1.72 8.18; Cu -2.53 -1.44 -8.10; Cu 2.53 -1.45 -8.10; Cu 0.01 2.93 -8.10; Al 6.75 -1.93 5.08; N 0.85 -3.39 8.21; N -3.37 1.00 8.21; N 2.54 2.45 8.21; Cu -1.25 -3.64 -8.10; Cu 3.79 0.75 -8.10; Cu 1.27 -3.64 -8.10; Cu -2.53 2.92 -8.10; Cu -3.79 0.74 -8.11; Cu 2.53 2.93 -8.10; Cu 6.32 -2.18 -6.03; Cu -6.32 2.20 -6.04; Al -5.05 1.48 7.59; Al 5.06 -1.44 7.59; N 3.80 -2.65 8.21; N 4.64 0.26 8.21; Cu 5.06 -1.45 -8.09; Al -1.26 -1.19 10.09; Al 1.69 -0.47 10.09; Al -0.41 1.72 10.09; Cu -1.25 -0.73 -10.22; Cu 1.28 -0.69 -10.22; Cu -0.02 1.48 -10.22; Cu 0.05 -2.89 -10.19; Cu -2.54 1.43 -10.19; Cu 2.50 1.51 -10.19; N 0.01 0.02 10.62; Al 0.85 -3.39 10.11; Al -3.36 0.99 10.11; Al 2.53 2.45 10.11; N 6.74 -1.93 8.21; Cu -2.50 -2.90 -10.14; Cu 3.78 -0.69 -10.14; Cu -1.27 3.65 -10.14; Cu 2.55 -2.91 -10.17; Cu -3.81 -0.72 -10.17; Cu 1.27 3.69 -10.17; N -2.95 -0.71 10.70; N 2.11 -2.17 10.70; N -0.84 -2.90 10.70; N 0.85 2.94 10.70; N -2.10 2.21 10.70; N 2.95 0.74 10.70; Al 3.80 -2.66 10.11; Al 4.64 0.26 10.11; Cu -5.05 1.48 -10.17; N -5.05 1.48 10.78; N 5.06 -1.44 10.80; Cu 0.01 0.02 -12.25; Al 6.74 -1.92 10.11; Cu -1.16 -2.30 -12.23; Cu 2.60 0.17 -12.23; Cu -1.42 2.19 -12.23; Cu 1.40 -2.11 -12.25; Cu -2.54 -0.13 -12.25; Cu 1.15 2.29 -12.25; Cu 3.81 -2.10 -12.16; Cu -3.83 2.20 -12.24; Cu 5.12 -0.03 -12.16; Cu -5.04 0.06 -12.24; Cu 6.25 -2.20 -12.16; Cu -6.28 2.18 -12.24"}, "run_times": ["relaxations with the learned potential PET-MAD, which propose the guest's sites, 3 runs (108 to 163 atoms): 118 to 532 s each on 16 vCPUs (AMD EPYC, Intel Xeon).", "r²SCAN relaxation, 15 runs (108 to 164 atoms): 95 to 1,314 s each on 8 vCPUs (AMD EPYC, AMD EPYC 9755, Intel Xeon).", "r²SCAN single point, with a search for lower electronic states, in the DFT code (108 atoms): 36 s on one H200.", "r²SCAN single point, with a search for lower electronic states, in the DFT code, 8 runs (108 to 163 atoms): 674 to 1,410 s each on 16 vCPUs (AMD EPYC, AMD EPYC 9755, Intel Xeon).", "PBEsol stresses of the perfect crystal, for its lattice, in the DFT code (1 atoms): 4 s on 16 vCPUs (AMD EPYC).", "PBEsol single point, with a search for lower electronic states, in the DFT code, 2 runs (108 atoms): 22 s each on one H200.", "RPBE stresses of the perfect crystal, for its lattice, in the DFT code (1 atoms): 5 s on 16 vCPUs (AMD EPYC).", "RPBE single point, with a search for lower electronic states, in the DFT code (108 atoms): 25 s on one H200.", "RPBE single point, with a search for lower electronic states, in the DFT code, 4 runs (108 to 164 atoms): 30 to 86 s each on one H100.", "PBEsol single point, with a search for lower electronic states, in the DFT code, 2 runs (163 atoms): 1,177 to 1,280 s each on 16 vCPUs (AMD EPYC, Intel Xeon).", "RPBE single point, with a search for lower electronic states, in the DFT code, 2 runs (163 atoms): 763 to 854 s each on 16 vCPUs (AMD EPYC, Intel Xeon).", "r²SCAN relaxation, 6 runs (163 to 164 atoms): 25 to 107 s each on one H100.", "r²SCAN relaxation, 4 runs (163 to 164 atoms): 813 to 2,504 s each on 16 vCPUs (AMD EPYC, Intel Xeon).", "r²SCAN single point, with a search for lower electronic states, in the DFT code, 4 runs (163 to 164 atoms): 72 to 116 s each on one H100.", "PBEsol single point, with a search for lower electronic states, in the DFT code, 3 runs (163 to 164 atoms): 45 to 90 s each on one H100."]}